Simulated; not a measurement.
{"formula": "Li2Ti2RhIrGa2", "space_group": "P-4m2", "property": "relaxed structure and formation energy", "method": {"name": "r²SCAN", "program": "dft", "known_error": "On alloys and other crystals with few anions or none in our tests, it missed measured formation enthalpies by 0.05 eV per atom and volumes by 1.5% on average. Its competing phases and elements may have used any of our builds. Put on one zero, their energies agreed within 0.13 meV per atom in nine of ten, but about one magnetic run in fifty ended in another state."}, "notes": ["A learned potential took the relaxation's first steps, and DFT finished it. No distortion of lower symmetry was looked for, except any that an order of spins or orbitals brings, so the crystal may be unstable against one.", "The values with spin–orbit coupling rest on a further run, with no atom moved and the spins started along c. All the others leave it out.", "The hull is built from a list of measured and predicted phases of these elements, in the same method. Most of those were relaxed by a learned potential and then loosely by DFT, which in a few left the potential's cell as it was.", "In our tests the cohesive energies of 22 transition metals missed by 0.4 eV per atom on average, and a compound carries its elements' errors in proportion.", "The states at the Fermi level are averaged over about 0.1 eV.", "A label such as Li1 counts that element's sites, in the structure's order.", "Our list of phases has no other structure of this formula, so none was compared.", "r²SCAN can give a metal moments that are too large, or that the real one lacks, and can choose the wrong order."], "structure": {"cell": {"a": 4.287, "c": 6.07}, "sites": [["Li", "1a", 0, 0, 0], ["Li", "1c", 0.5, 0.5, 0.5], ["Ti", "2g", 0, 0.5, 0.2509], ["Rh", "1b", 0.5, 0.5, 0], ["Ir", "1d", 0, 0, 0.5], ["Ga", "2g", 0, 0.5, 0.7507]], "relaxed_in": "r²SCAN", "before_relaxation": {"source": "a calculated one from the Open Quantum Materials Database", "space_group": "P-4m2", "cell": {"a": 4.303, "c": 6.088}, "sites": [["Li", "1a", 0, 0, 0], ["Li", "1c", 0.5, 0.5, 0.5], ["Ti", "2g", 0, 0.5, 0.2519], ["Rh", "1b", 0.5, 0.5, 0], ["Ir", "1d", 0, 0, 0.5], ["Ga", "2g", 0, 0.5, 0.749]]}}, "values": {"formation_energy_eV_per_atom": -0.678, "energy_above_hull_meV_per_atom": 0, "cohesive_energy_eV_per_atom": 4.52, "band_gap_eV": 0.0, "states_at_fermi_level_per_eV_per_atom": 0.66, "unenhanced_sommerfeld_coefficient_mJ_per_K2_per_mol_of_atoms": 1.55, "density_g_per_cm3": 8.1, "volume_Å3_per_atom": 13.95, "magnetic_order": "ferromagnetic", "kind_of_order_is_decided_in_this_method": true, "net_moment_μB_per_formula_unit": 1.63, "formation_energy_with_spin_orbit_eV_per_atom": -0.677, "band_gap_with_spin_orbit_eV": 0.0, "states_at_fermi_level_with_spin_orbit_per_eV_per_atom": 0.72, "dimensions_of_bonding": 3, "is_polar": false, "nearest_neighbours_Å": {"Li–Ga": 2.62, "Li–Ti": 2.62, "Rh–Ga": 2.62, "Ti–Ir": 2.62}, "neighbours": {"Li1": "4 Ga at 2.62 Å, 4 Ti at 2.63 Å, 4 Rh at 3.03 Å and 2 Ir at 3.03 Å", "Li2": "4 Ti at 2.62 Å, 4 Ga at 2.63 Å, 4 Ir at 3.03 Å and 2 Rh at 3.03 Å", "Ti": "4 Li (2 at 2.62 and 2 at 2.63 Å), 2 Ir at 2.62 Å, 2 Rh at 2.63 Å and 6 Ga (5 at 3.03 and 1 at 3.04 Å)", "Rh": "4 Ga at 2.62 Å, 4 Ti at 2.63 Å and 6 Li at 3.03 Å", "Ir": "4 Ti at 2.62 Å, 4 Ga at 2.63 Å and 6 Li at 3.03 Å", "Ga": "4 Li (2 at 2.62 and 2 at 2.63 Å), 2 Rh at 2.62 Å, 2 Ir at 2.63 Å and 6 Ti (5 at 3.03 and 1 at 3.04 Å)"}, "lowest_mixture_of_other_formulas": [{"formula": "Li2Ga", "space_group": "Cmcm", "share_of_atoms": 0.375, "formation_energy_eV_per_atom": -0.323, "structure_is_from": "the Materials Project"}, {"formula": "Ti3RhIr2Ga3", "space_group": "P-62m", "share_of_atoms": 0.225, "formation_energy_eV_per_atom": -0.873, "structure_is_from": "OQMD"}, {"formula": "Rh2TiGa", "space_group": "I4/mmm", "share_of_atoms": 0.2, "formation_energy_eV_per_atom": -0.951, "structure_is_from": "OQMD"}, {"formula": "Ti2Ir", "space_group": "I4/mmm", "share_of_atoms": 0.15, "formation_energy_eV_per_atom": -0.781, "structure_is_by_analogy": true}, {"formula": "TiIr", "space_group": "Cmmm", "share_of_atoms": 0.05, "formation_energy_eV_per_atom": -0.957, "structure_is_from": "OQMD"}], "energy_above_that_mixture_meV_per_atom": -6}, "notes_on_the_results": {"notes": ["The formation energy is relative to bcc Li, ω-Ti (lower in r²SCAN than its usual form), fcc Rh, fcc Ir and α-Ga."]}, "run_times": {"relaxation_and_ground_state": ["The learned potential PET-MAD, first guess at the structure, which DFT may not use (8 atoms): 16 s on 4 vCPUs (AMD EPYC).", "r²SCAN single point, 5 runs (8 atoms): from 13 s (256 k-points, light settings) to 54 s (768 k-points, spin-polarised) on 4 vCPUs (Intel Xeon), summing to 2.1 min.", "r²SCAN single point (32 atoms, 64 k-points, spin-polarised, light settings): 20 s on 16 vCPUs (AMD EPYC).", "r²SCAN relaxation (8 atoms, 360 k-points, spin-polarised, 5 steps): 16 s on 16 vCPUs (Intel Xeon).", "r²SCAN relaxation (8 atoms, 360 k-points, 4 steps): 19 s on 4 vCPUs (Intel Xeon).", "r²SCAN single point, 5 runs (spin-polarised, light settings): from 2.0 min to 5.6 min (both of those: 16 atoms, 128 k-points) on 4 vCPUs (Intel Xeon), summing to 17 min.", "r²SCAN single point, 2 runs (32 atoms, 64 k-points, spin-polarised, light settings): 2.0 to 4.2 min each on 16 vCPUs (Intel Xeon).", "r²SCAN single point with band energies (8 atoms, 768 k-points, bands at 193 k-points, spin-polarised): 29 s on 16 vCPUs (Intel Xeon).", "r²SCAN single point with band energies, 2 runs (8 atoms, 768 k-points, spin-polarised): 38 s (bands at 22 k-points) and 45 s (bands at 6 k-points) on 4 vCPUs (Intel Xeon).", "r²SCAN single point with density of states (8 atoms, 245 k-points, 1,960-point k-mesh for the density of states, spin-polarised): 12 s on 16 vCPUs (Intel Xeon).", "r²SCAN+SOC single point with density of states (8 atoms, 245 k-points, 1,960-point k-mesh for the density of states): 2.4 min on 16 vCPUs (Intel Xeon).", "Together these used 4.1 vCPU-hours."]}}